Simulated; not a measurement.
{"formula": "CeZnAsN", "space_group": "R-3m", "property": "Bader charges", "method": {"name": "r²SCAN, with Bader's analysis of the density", "program": "our DFT code", "known_error": "In our tests on over 100 crystals, our DFT code's and VASP's mean charges of an element differed by 0.01 e in the median, and by about 0.3 e at most, in perchlorates, where our DFT code's match a calculation with all the electrons."}, "notes": ["A Bader charge is not an oxidation state: in a salt it's usually smaller, and in an alloy it also counts how the atoms share the space.", "Our own script averages the atoms' charges, and gives any maximum of the density on a bond between two like atoms of a non-metal or metalloid to those atoms."], "caution": "The crystal's structure or ground state is in some doubt; see the notes after the results.", "structure": {"cell": {"a": 4.004, "c": 31.461}, "sites": [["Ce", "6c", 0, 0, 0.1227], ["Zn", "6c", 0, 0, 0.3045], ["As", "6c", 0, 0, 0.3878], ["N", "6c", 0, 0, 0.1939]], "relaxed_in": "r²SCAN", "starting_structure": "a calculated one, made by putting other elements into a structure from the Materials Project or the Crystallography Open Database and relaxing it with the learned potential PET-OMat"}, "values": {"mean_charges_e": {"Ce": 1.96, "Zn": 0.56, "As": -1.05, "N": -1.48}, "mean_basin_volumes_Å3": {"Ce": 18.1, "Zn": 14.1, "As": 25.7, "N": 14.9}}, "ground_state": {"method": "r²SCAN", "program": "our DFT code", "energy_above_hull_meV_per_atom": 0, "magnetic_order": "none"}, "notes_on_the_results": {"notes": ["The remaining notes are on the crystal's structure and ground state.", "In r²SCAN, a gap as narrow as this crystal's is often half the real one, or less."]}, "run_times": {"this_property": ["Our DFT code, r²SCAN single point with Bader charges (8 atoms, 338 k-points): 30 s on 4 vCPUs (Intel Xeon)."]}}